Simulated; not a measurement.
{"step": "Si2H6* → SiH3SiH2* + H*", "covered_by": "O*, 15 in the cell, or 13.5 a nm²", "face": "Mo(321)", "about": "Part of a network of reactions for the thermal atomic layer deposition of Mo on itself. The slab was cut from the crystal at rev-vdW-DF2's lattice (a = 3.149 Å), and is 8.2 Å thick, with its lowest 45% of atoms held. It has narrow (110) terraces, between close-packed steps. In rev-vdW-DF2's tests of this slab with Cl, CO and an adatom, a finer k-mesh than the energies' moved an energy of adsorption by up to 0.02 eV (0.9%), a wider cell (where the site was the same) by 0.010 eV (0.5%), and more held layers by 0.007 eV (0.4%), where the percentages are of those energies' mean size.", "method": "Plane-wave PAW DFT in our DFT code. rev-vdW-DF2 made the structures and vibrations, from starts that learned potentials proposed, and r²SCAN+rVV10, optB88-vdW and RPBE are single points on those structures. optB88-vdW is close kin to rev-vdW-DF2, so their agreement shows little. RPBE has no dispersion, so it binds large fragments too weakly, to the slab and to each other. A star marks what is adsorbed. Energies are electronic, with no zero-point energy unless they say so. PET-MAD ran with D3 dispersion. The slab is Mo66, with its lowest 30 atoms held, in a cell of 1.11 nm² by 27.5 Å, with a dipole correction. Its k-mesh is 2×2 shifted for structures and 3×3 for energies, which are extrapolated from a Gaussian smearing of 0.2 eV. Each energy had a search for lower electronic states. rev-vdW-DF2's also tested for a magnet, and the other methods have spin only where it found one. In a bond or a structure the slab's atoms are marked (s) and the layer's (l), and z is from the slab's highest atom under the layer alone. Atoms count as bonded within 1.22 times the sum of their covalent radii plus 0.1 Å, and hollows of different stacking aren't told apart. Wavenumbers are with the slab held still, so by the reduced mass the stretch of a bond to one of its atoms is too low, by up to about half where that atom is much the lighter. The layer is held still too, so the stretch of a heavy atom's bond to one of its light atoms can be several times too low. The layer's copies are spectators, and whatever the equation names is added to them. Every structure has that same count, which stay whole on the slab but are arranged anew, and its energy is taken against the layer alone, as its own search arranged it, which needn't be the lowest way. What is added can squeeze the spectators into the rest of a small cell, which can cost more than on a wide face at this coverage. Only a metal atom that is added, bare or in a complex, may bond to spectators, and not if one of its ligands is their like. Any other bond to one counts as another species, and so as another step. Whether such a layer would form, or last at a process's temperature, isn't tested here. Each reactant and product is at its lowest found, in a cell of its own with the whole layer. But Si2H6* was sought by landing the free molecule, so a lower form may lie behind a barrier. A path may pass through such a form, and the values still count from the given one.", "the_layer_alone_in_rev-vdW-DF2": {"copies_by_their_bonds": {"O to 3 Mo": 7, "O to 4 Mo": 5, "O to 2 Mo": 3}}, "search": "The learned potential PET-MAD began 18 scans and 40 guesses with the bonds half made, tried tops in 32 further arrangements of the spectators, and refined the lowest. DFT tried 2 of its lowest paths, and a lower one may exist. Moves between sites, of the spectators too, are taken to be faster than the step.", "known_errors": ["Against 15 barriers of small molecules on Ru, Rh, Ir and NiAl, derived from measurements (three are those of functionals that match molecular beams, one of them RPBE), the mean absolute error was 0.41 eV (46% of the mean size) in rev-vdW-DF2, 0.50 (55%) in r²SCAN+rVV10, 0.35 (39%) in optB88-vdW and 0.16 (18%) in RPBE. On average rev-vdW-DF2 put the 7 from the gas 0.56 eV (77%) too low, the 5 splittings on the surface 0.29 eV (31%) too low and the 3 recombinations 0.28 eV (22%) too high. In rev-vdW-DF2, 29 differences between them of over 0.2 eV (0.87 on average) were 58% off, and 86% had the right sign. So rev-vdW-DF2 missed our pass mark (0.2 eV and 25%, with differences under 50% off and 85% right in sign). RPBE met it. Trends between faces are barely tested. No measured case had a halogen, a precursor or a large ligand, or was on Mo or a silicide.", "That check is of clean faces. Among spectators only two values were checked, water's binding among O on Ru and CO's barrier to burning among O on Rh (with 0.44 of a layer, against the measured 0.5), and the mean absolute error was 0.18 eV (20% of the mean size) in rev-vdW-DF2, 0.33 (37%) in r²SCAN+rVV10, 0.18 (21%) in optB88-vdW and 0.27 (30%) in RPBE. These are too few for a pass.", "A lower arrangement may exist. A fragment that is no step's reactant has seldom had such a start.", "Of 161 random states and tops on covered faces, a search twice as long from another seed found one lower by over 0.1 eV for 29 (18%), by 1.12 eV at most, and only a higher one for 25. It found one for 1 of the 2 that had none.", "In 14 random cases with no spin in the narrower cells, VASP's r²SCAN+rVV10 gave the saddles' heights over their two ends within 0.008 eV of this program's on average (1.0% of their mean size), and 0.04 eV at worst."], "outcome": "The top is a saddle that was converged on DFT's forces, with a negative curvature along its mode. DFT relaxations from its two sides gave the structures before and after it. Those could stop at 0.05 eV/Å, so either may be a shelf and no true minimum. The saddle's mode hardly changes the reacting Si–H distance, so it's mainly another motion, such as a turn, a slide or an approach to the slab.", "top_above_the_reactants_eV": {"covered": {"r²SCAN+rVV10": 0.08, "optB88-vdW": 0.16, "RPBE": 0.34}}, "in_rev-vdW-DF2": {"apart": {"Si2H6*": "Si to 1 Mo; H to 1 Mo", "H*": "H to 2 Mo", "SiH3SiH2*": "Si to 2 Mo; H to 1 Mo"}, "along_the_path": {"before": {"eV_against_the_top_on_the_structures_mesh": -0.01, "parting_Si1–H2_Å": 1.59, "bonded": "Si to 1 Mo; H to 2 Mo; H to 1 Mo"}, "top": {"eV_against_the_top_on_the_structures_mesh": 0.0, "parting_Si1–H2_Å": 1.59, "bonded": "Si to 1 Mo; H to 1 Mo (×2)"}, "after": {"eV_against_the_top_on_the_structures_mesh": -0.74, "parting_Si1–H2_Å": 2.59, "bonded": "Si to 2 Mo; H to 2 Mo (×2); Si to 1 Mo"}}, "at_the_top": {"bonds_to_the_slab_Å": {"Si1–Mo(s)": [3.13], "H2–Mo(s)": [1.99], "H6–Mo(s)": [1.97]}, "own_bonds_Å": {"Si1–H2": 1.59, "Si1–H3": 1.48, "Si1–H4": 1.49, "Si1–Si5": 2.35, "Si5–H6": 1.54, "Si5–H7": 1.48, "Si5–H8": 1.49}, "bader_charge_e": 0.15, "bader_charges_e": {"Si1": 1.88, "H2": -0.61, "H3": -0.58, "H4": -0.61, "Si5": 1.92, "H6": -0.63, "H7": -0.59, "H8": -0.61}, "work_function_eV": {"the_layer_alone": 6.05, "with_it": 5.05}, "wavenumbers_cm-1": "58i 64 71 110 125 277 352 390 417 454 589 619 731 810 870 886 923 1074 1613 1966 2167 2174 2214 2220", "to_the_nearest_spectators_Å": ["H6–O(l) 2.46", "H2–O(l) 2.65", "H3–O(l) 2.86"], "structure_Å": "Si1 0.00 0.00 2.50; H2 -1.01 -0.37 1.33; H3 0.46 1.38 2.19; H4 -0.91 -0.09 3.67; Si5 1.70 -1.62 2.58; H6 1.26 -2.63 1.50; H7 3.06 -1.13 2.26; H8 1.64 -2.44 3.83; Mo(s) -0.45 -1.45 -0.24; Mo(s) 1.65 -3.39 -0.27; O(l) 0.23 -4.59 0.43; O(l) -1.79 -2.74 0.45; O(l) 2.17 2.84 0.43"}}, "notes": ["Si2H6* is bound differently on the clean face (Si to 3 Mo; H to 1 Mo (×2); Si to 1 Mo; H to 2 Mo), so the two faces' values are of unlike states."], "doubts": ["The barrier to getting through the layer from the gas has no estimate here, and may be what limits this step.", "Some of these results are doubtful; see the notes after them."], "notes_on_the_results": {"doubts": ["In rev-vdW-DF2 2 of 7 starts of Si2H6* didn't stay as they were. The lowest of those became SiH3SiH2* + H*, 0.70 eV below the given state, which may be short-lived.", "On PET-MAD 9 of 56 starts of Si2H6* broke up, so it may split where it reaches the slab, as most of those starts put it in a ready hole in the layer. Its state is only the lowest that stayed whole.", "In rev-vdW-DF2 2 of 3 starts of Si2H6* on the clean face didn't stay as they were. The lowest of those became 2 SiH* + 4 H*, 3.87 eV below the given state, which may be short-lived.", "On PET-MAD 40 of 40 starts of Si2H6* on the clean face broke up, so it may split as it lands. Its state is only the lowest that stayed whole.", "In rev-vdW-DF2 1 of 3 starts of SiH3SiH2* didn't stay as they were. The lowest of those became SiH2SiH2* + H*, 2.86 eV above the given state, which may be short-lived.", "In rev-vdW-DF2 4 of 6 starts of SiH3SiH2* on the clean face didn't stay as they were. The lowest of those became 2 SiH2* + H*, 0.03 eV below the given state, which may be short-lived."]}, "run_times": ["a search for a fragment's layers with the learned potential PET-MAD (92 atoms): 1,956 s on 16 vCPUs (AMD EPYC).", "anneals by molecular dynamics, and relaxations with a learned potential, and not DFT (81 atoms): 141 s on one shared H100.", "relaxations with a learned potential, and not DFT (81 atoms): 2 s on one shared H100.", "rev-vdW-DF2 relaxation of a slab in our DFT code, 4 runs (81 atoms): 82 to 130 s each on 16 vCPUs (AMD EPYC).", "rev-vdW-DF2 single point on a slab in our DFT code, with a search for lower electronic states, 4 runs (81 to 89 atoms): 100 to 643 s each on 16 vCPUs (AMD EPYC, Intel Xeon).", "a search for a fragment's poses with the learned potential PET-MAD (74 atoms): 221 s on 16 vCPUs (AMD EPYC).", "a search for a fragment's poses among spectators with the learned potential PET-MAD (89 atoms): 408 s on 16 vCPUs (AMD EPYC).", "a search for a step's saddles with the learned potential PET-MAD (89 atoms): 1,466 s on 16 vCPUs (AMD EPYC).", "rev-vdW-DF2 search for a saddle and its ends in our DFT code, with the learned potential PET-MAD choosing the steps (89 atoms): 663 s on 16 vCPUs (AMD EPYC).", "r²SCAN+rVV10 single point on a slab in our DFT code, with a search for lower electronic states, 2 runs (81 to 89 atoms): 209 to 395 s each on 16 vCPUs (AMD EPYC, Intel Xeon).", "optB88-vdW single point on a slab in our DFT code, with a search for lower electronic states, 2 runs (81 to 89 atoms): 71 to 75 s each on 16 vCPUs (AMD EPYC).", "RPBE single point on a slab in our DFT code, with a search for lower electronic states, 2 runs (81 to 89 atoms): 48 to 62 s each on 16 vCPUs (AMD EPYC, Intel Xeon).", "rev-vdW-DF2 force constants of an adsorbate by finite differences in our DFT code, 2 runs (89 atoms): 488 to 601 s each on 16 vCPUs (AMD EPYC, Intel Xeon)."]}